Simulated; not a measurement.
{"formula": "KAsF6", "space_group": "R-3", "property": "electronic permittivity and Born charges", "method": {"name": "HSE06 perturbation theory, with the ions held, on the structure from r²SCAN", "program": "dft", "known_error": "In our tests of HSE06 on 19 crystals without moments, the electronic permittivity was typically 2% from the measured one, and at worst 35% too low."}, "notes": ["The indices and the reflectance, at normal incidence, hold well below the gap and above the vibrations, and the polarisability is by Clausius and Mossotti's relation. A single permittivity is a mean over directions, and the single index and the reflectance follow from the mean electronic permittivity. The principal indices are listed lowest first, and the birefringence is their spread.", "Tensors have x along a and y in the plane of a and b, and a Born tensor is that of the atom at its site's listed position, with a row for each direction of the field.", "The structure's stability wasn't tested in HSE06.", "The remaining notes are on the crystal's structure and ground state.", "The gap of a halide in r²SCAN is typically 25 to 35% too narrow, by our tests."], "structure": {"cell": {"a": 7.303, "c": 7.17}, "sites": [["K", "3a", 0, 0, 0], ["As", "3b", 0, 0, 0.5], ["F", "18f", 0.0682, 0.2181, 0.6421]], "relaxed_in": "r²SCAN", "starting_structure": "a measured one from the Crystallography Open Database"}, "values": {"electronic_permittivity": 1.93, "refractive_index": 1.39, "principal_refractive_indices": [1.387, 1.387, 1.398], "birefringence": 0.011, "reflectance_below_the_gap": 0.027, "electronic_polarisability_Å3_per_formula_unit": 6.25, "electronic_permittivity_tensor": [[1.92, 0, 0], [0, 1.92, 0], [0, 0, 1.95]], "born_charges_e": [{"site": "K", "mean": 1.24, "tensor": [[1.22, -0.02, 0], [0.02, 1.22, 0], [0, 0, 1.26]]}, {"site": "As", "mean": 3.9, "tensor": [[3.85, 0.04, 0], [-0.04, 3.85, 0], [0, 0, 3.99]]}, {"site": "F", "mean": -0.86, "tensor": [[-0.63, 0.08, 0.06], [0.08, -1.06, -0.28], [0.05, -0.28, -0.88]]}]}, "ground_state": {"method": "r²SCAN", "program": "dft", "energy_above_hull_meV_per_atom": 0, "magnetic_order": "none"}, "run_times": {"this_property": ["HSE06 single point (8 atoms, 3×3×3 k-mesh): 3 s on 16 vCPUs (AMD EPYC).", "HSE06 DFPT permittivity and Born charges with their ground state (8 atoms, 3×3×3 k-mesh, further k-points of its own for the field's response): 10 s on 16 vCPUs (AMD EPYC).", "Together these used 3.5 vCPU-minutes."]}}